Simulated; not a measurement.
{"formula": "Ni3Si", "space_group": "Pm-3m", "property": "relaxed structure and ground state", "method": {"name": "optB88-vdW", "program": "VASP 6.6.1", "in_general": "The crystal is relaxed with density functional theory in VASP, a plane-wave PAW code, using optB88-vdW, a nonlocal van der Waals functional, with spin. DFT starts from a learned potential's guess (PET-MAD or PET-OMat) where that lies near the starting structure, and from the starting structure too where the guess goes far. A few collinear magnetic orders are tried wherever a moment survives, and the relaxation keeps the starting symmetry unless such an order lowers it. All this is at 0 K, for perfectly ordered crystals, without zero-point energy, spin–orbit coupling or a Hubbard U. VASP gives the energies, forces and stresses, and our own optimiser moves the atoms and the cell, with the stress corrected for the finite cutoff."}, "structure": {"cell": {"a": 3.509}, "sites": [["Ni", "3c", 0, 0.5, 0.5], ["Si", "1a", 0, 0, 0]], "relaxed_in": "optB88-vdW", "starting_structure": "a calculated one from the Materials Project", "before_relaxation": {"space_group": "Pm-3m", "cell": {"a": 3.464}, "sites": [["Ni", "3c", 0, 0.5, 0.5], ["Si", "1a", 0, 0, 0]]}}, "values": {"volume_Å3_per_atom": 10.8, "density_g_per_cm3": 7.85, "formation_energy_eV_per_atom": -0.389, "band_gap_eV": 0.0, "magnetic_order": "none"}, "notes_on_the_results": {"notes": ["Relaxed Ni₃Si: space group Pm-3m, 4 atoms in the primitive cell, 10.80 Å³ per atom, 7.85 g/cm³", "Neighbours: Ni has 8 Ni at 2.48 Å and 4 Si at 2.48 Å [cuboctahedron]. Si has 12 Ni at 2.48 Å [cuboctahedron]. The shortest Si–Si distance is 3.51 Å.", "Formation energy: −0.389 eV per atom, from ferromagnetic fcc Ni (space group Fm-3m) and Si (space group Fd-3m).", "Magnetism: no moments. No lower state came from starting with parallel spins.", "Band gap (optB88-vdW): none, so it is a metal. The density of states at the Fermi level, averaged over about 0.1 eV, is 0.50 per eV per atom."]}, "run_times": {"this_calculation": ["VASP, optB88-vdW single point, 4 runs (4 atoms, light settings): from 17 s (9×9×9 k-mesh) to 45 s (9×9×9 k-mesh, spin-polarised) on 16 vCPUs, summing to 1.9 min.", "The learned potential PET-OMat, finite-difference Hessian to precondition DFT's relaxation, 2 runs (4 atoms): 4 to 5 s each on 4 vCPUs (AMD EPYC).", "VASP, optB88-vdW relaxation, 2 runs (4 atoms, 3 steps): 40 s (500 k-points) and 69 s (2,916 k-points) on 16 vCPUs (AMD EPYC).", "VASP, optB88-vdW single point with band energies (4 atoms, 11×11×11 k-mesh, bands at 118 k-points): 40 s on 16 vCPUs (AMD EPYC).", "Together these used 72 vCPU-minutes."]}}